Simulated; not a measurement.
{"material": "amorphous SiO₂/largely crystalline HfO₂ with an oxide layer of 75% Cs and 25% Ga", "family": "dipole layers between amorphous silica and largely crystalline hafnia", "design": {"dopant": "Ga", "codopant": "Cs", "share": 75}, "added_cations_1e14_per_cm2": {"Cs": 5.44, "Ga": 1.81}, "method": "Learned potentials made this structure. NEP89 quenched the two films, and PET-MAD relaxed them, and then, with every mass set to 25 u, melted the middle of the stack at 5000 K, held it at 3200 K for 4.5 ps, cooled it to 1400 K in 9 ps and then to 100 K, and relaxed it. r²SCAN at 500 eV (PAW, Γ point, dipole correction) then relaxed it for up to 12 steps, towards 0.12 eV/Å. Atoms tagged 0 stayed where the potentials put them, and those tagged 2 moved as one body. The undoped stacks' and crystalline oxides' values were calculated beforehand in the DFT code, with the same PAW files. A threshold shift is the vacuum step of a blank, which is the same stack with a layer of HfO₂, less this stack's.", "check_against_measurements": "This method missed its check: for six elements, differences between mean shifts were 0.32 V off, where 0.25 was allowed and predicting no change gives 0.44. That supports a large change's direction, and not its size. The other quantities are unchecked. No measured shift was compared for Cs. No measured shift was compared for Ga.", "limits": "There is no silicon channel, gate metal or fixed charge, and the layer was put at the interface by hand. The potentials have no explicit long-range electrostatics. PET-MAD's energies favour large dipoles more than r²SCAN's do, so it probably exaggerates differences between layers. The slab's free faces can set its gap. The melt's height is fixed by an assumed volume for each oxide, which the added thickness mostly repeats.", "note": "This is one small glass. Its step scatters from glass to glass by 0.6 to 1.2 V, depending on the layer, so only the mean of many is a prediction. A state's shares are as the DFT code divides it among the atoms, and another division would give other shares.", "zero_of_the_shifts": "The blank only adds HfO₂ to HfO₂, which should shift nothing, yet its vacuum step lies 0.26 ± 0.05 V from that of the stack with no layer, for an unknown cause. So the zero of these shifts is unsure by about that much, and those from the blank were mostly more negative than the measured ones.", "threshold_shift_of_all_cells_V": {"mean": -1.679, "standard_error": 0.126, "cells": 123, "mean_from_the_stack_with_no_layer": -1.419}, "r2SCAN": {"vacuum_step_hafnia_less_silica_eV": 1.253, "slab_gap_eV": 2.732, "highest_filled_state_shares": {"Si": 0.0, "O": 0.94, "Hf": 0.03, "Cs": 0.01, "Ga": 0.02}, "lowest_empty_state_shares": {"Si": 0.14, "O": 0.61, "Hf": 0.01, "Cs": 0.23, "Ga": 0.01}, "threshold_shift_V": -2.105, "largest_force_left_eV_per_angstrom": 0.583, "dopants": {"Cs": {"effective_coordination_number": 4.13, "oxygen_bond_angstrom": 2.948, "share_of_its_oxygens_on_Si": 0.25, "share_of_its_oxygens_on_Hf": 0.7}, "Ga": {"effective_coordination_number": 3.97, "oxygen_bond_angstrom": 1.853, "share_of_its_oxygens_on_Si": 0.14, "share_of_its_oxygens_on_Hf": 0.71}}, "Si_O_Si_bridges": 48, "oxygens_on_one_Si": 1, "O_O_bonds": 0}, "structure_from_the_learned_potentials": {"cell_angstrom": [10.5, 10.5, 30.0], "elements": "Si O Si O O O O O O Si O O O O Si Si O Si O Si O O O O Si O Si Si O O Si O O Si Si Si O O O Si O Si O O O Si Si Si Si O O O O O O O O O O O Si Si O O Si O O Si O O O O O O O Hf Hf O O Hf O O O Hf O O Hf O Hf O O Hf O Hf O O Hf Hf O O Hf O O Hf O O O O Hf Hf Hf O O O O O Hf O Hf O O O O O O O O Hf Hf O O O Hf Hf Hf O O O O O O Hf Hf O Cs O O O O Ga Cs Cs Ga Cs Cs O Cs O", "tags": "00010100001101010001111001111001111101100101001000011001000111011110001111212111112121212121211111221211212122221112212222211211122122121222122211111111111111", "positions_angstrom": [[9.522, 5.212, 6.479], [1.116, 10.161, 7.69], [8.882, 2.516, 6.472], [1.537, 9.948, 11.793], [2.77, 6.05, 5.646], [8.193, 3.078, 12.437], [8.828, 3.955, 5.695], [6.67, 3.954, 9.045], [2.35, 8.626, 5.764], [1.227, 9.735, 6.1], [0.431, 7.604, 12.542], [9.179, 5.559, 12.55], [7.623, 1.512, 6.205], [4.623, 8.291, 10.126], [9.323, 7.994, 6.419], [3.376, 4.429, 9.205], [2.025, 3.406, 5.384], [4.542, 7.228, 8.93], [2.175, 1.933, 7.435], [2.688, 0.437, 11.191], [8.532, 1.294, 10.515], [0.795, 1.885, 9.612], [2.388, 1.961, 11.656], [5.944, 7.46, 8.111], [6.15, 8.318, 6.731], [4.092, 10.369, 11.771], [9.408, 7.138, 12.09], [10.228, 8.1, 9.474], [2.802, 0.319, 9.581], [8.635, 5.38, 7.847], [1.447, 2.0, 5.978], [7.364, 9.5, 10.861], [6.163, 2.249, 11.011], [7.19, 9.359, 12.881], [9.282, 4.111, 11.79], [1.348, 2.89, 10.78], [1.71, 0.561, 5.257], [4.27, 3.133, 9.544], [5.705, 8.526, 12.599], [3.375, 7.465, 6.215], [9.518, 6.581, 5.636], [7.547, 1.72, 11.729], [7.717, 8.217, 6.311], [4.248, 5.761, 9.61], [3.365, 7.484, 7.84], [2.111, 4.739, 6.36], [1.574, 8.316, 11.627], [8.258, 4.146, 8.822], [6.875, 0.624, 7.371], [3.033, 4.495, 7.656], [9.944, 7.774, 7.925], [7.292, 0.563, 12.803], [0.249, 3.434, 11.839], [5.924, 9.937, 6.823], [8.842, 2.826, 8.07], [9.842, 9.619, 9.85], [4.935, 7.755, 5.76], [0.576, 4.932, 6.859], [10.242, 9.147, 5.73], [1.267, 7.921, 10.067], [8.352, 10.281, 9.866], [5.798, 2.654, 9.474], [5.98, 1.523, 8.364], [9.343, 7.134, 10.466], [4.451, 8.775, 11.638], [8.921, 4.369, 10.255], [8.342, 8.097, 12.814], [1.67, 0.915, 8.587], [10.326, 1.927, 6.1], [8.086, 10.448, 8.216], [2.08, 4.213, 10.169], [3.096, 7.937, 12.134], [6.783, 0.616, 19.23], [4.773, 1.622, 17.665], [1.471, 4.629, 24.739], [1.461, 10.281, 19.582], [8.476, 6.074, 23.209], [1.437, 1.07, 21.147], [8.269, 8.72, 20.269], [10.191, 7.678, 20.564], [7.274, 3.198, 18.642], [5.208, 8.744, 20.209], [6.719, 2.238, 22.733], [10.189, 2.492, 20.612], [1.464, 2.186, 24.676], [7.04, 9.395, 14.543], [3.22, 3.482, 24.315], [1.453, 6.343, 21.12], [6.721, 3.488, 24.319], [8.456, 3.552, 20.754], [4.974, 9.88, 24.735], [3.256, 2.433, 20.592], [10.218, 7.481, 22.718], [3.329, 7.793, 20.498], [6.669, 6.094, 19.12], [1.528, 8.804, 20.951], [8.691, 10.348, 19.114], [4.809, 10.482, 18.82], [6.724, 10.208, 22.922], [8.477, 9.886, 24.733], [6.82, 2.257, 20.506], [3.224, 4.952, 22.923], [3.159, 6.362, 19.065], [6.715, 7.442, 20.633], [10.22, 10.208, 22.912], [5.136, 3.548, 20.463], [3.219, 2.231, 22.727], [10.321, 6.334, 19.096], [4.974, 0.823, 23.213], [10.224, 8.735, 24.301], [1.472, 0.82, 23.2], [10.213, 2.235, 22.721], [3.078, 9.176, 18.924], [10.392, 3.819, 18.978], [8.528, 6.328, 21.063], [8.472, 2.193, 24.685], [4.974, 6.071, 23.212], [8.565, 1.018, 21.037], [3.225, 8.734, 24.305], [6.734, 7.486, 22.727], [3.227, 7.48, 22.723], [3.226, 10.204, 22.915], [4.968, 4.632, 24.743], [10.398, 9.066, 19.009], [5.581, 9.605, 17.137], [1.473, 7.438, 24.671], [4.888, 1.082, 20.992], [1.432, 5.035, 19.621], [8.553, 4.959, 18.998], [8.484, 7.442, 24.684], [6.723, 4.959, 22.93], [4.904, 6.32, 21.072], [8.472, 0.827, 23.207], [1.473, 6.066, 23.205], [4.803, 5.047, 19.172], [4.967, 2.189, 24.689], [2.903, 1.147, 19.103], [4.979, 7.439, 24.682], [8.473, 4.637, 24.74], [10.223, 4.953, 22.919], [1.449, 3.59, 21.019], [6.729, 8.736, 24.311], [10.219, 3.482, 24.311], [1.475, 9.88, 24.726], [9.463, 2.646, 16.219], [6.806, 1.756, 15.852], [3.037, 3.882, 19.092], [8.6, 5.235, 17.121], [5.168, 4.411, 17.294], [6.11, 2.768, 17.25], [10.202, 7.639, 16.414], [6.398, 6.853, 16.201], [6.986, 10.418, 16.181], [4.074, 0.051, 14.915], [5.866, 5.355, 12.19], [8.502, 10.096, 17.149], [2.679, 3.052, 16.57], [10.318, 1.118, 19.06]]}, "structure_after_r2SCAN": {"cell_angstrom": [10.5, 10.5, 30.0], "elements": "Si O Si O O O O O O Si O O O O Si Si O Si O Si O O O O Si O Si Si O O Si O O Si Si Si O O O Si O Si O O O Si Si Si Si O O O O O O O O O O O Si Si O O Si O O Si O O O O O O O Hf Hf O O Hf O O O Hf O O Hf O Hf O O Hf O Hf O O Hf Hf O O Hf O O Hf O O O O Hf Hf Hf O O O O O Hf O Hf O O O O O O O O Hf Hf O O O Hf Hf Hf O O O O O O Hf Hf O Cs O O O O Ga Cs Cs Ga Cs Cs O Cs O", "tags": "00010100001101010001111001111001111101100101001000011001000111011110001111212111112121212121211111221211212122221112212222211211122122121222122211111111111111", "positions_angstrom": [[9.522, 5.212, 6.479], [1.116, 10.161, 7.69], [8.882, 2.516, 6.472], [1.545, 9.916, 11.769], [2.77, 6.05, 5.646], [8.232, 3.068, 12.384], [8.828, 3.955, 5.695], [6.67, 3.954, 9.045], [2.35, 8.626, 5.764], [1.227, 9.735, 6.1], [0.468, 7.553, 12.506], [9.212, 5.549, 12.54], [7.623, 1.512, 6.205], [4.5, 8.387, 10.029], [9.323, 7.994, 6.419], [3.396, 4.44, 9.213], [2.025, 3.406, 5.384], [4.542, 7.228, 8.93], [2.175, 1.933, 7.435], [2.714, 0.411, 11.205], [8.606, 1.3, 10.43], [0.797, 1.883, 9.607], [2.405, 1.947, 11.66], [5.944, 7.46, 8.111], [6.15, 8.318, 6.731], [4.101, 10.326, 11.799], [9.434, 7.113, 12.05], [10.266, 8.074, 9.466], [2.805, 0.332, 9.584], [8.635, 5.38, 7.847], [1.447, 2.0, 5.978], [7.42, 9.504, 10.837], [6.217, 2.178, 10.972], [7.19, 9.325, 12.655], [9.303, 4.125, 11.76], [1.365, 2.879, 10.779], [1.71, 0.561, 5.257], [4.275, 3.127, 9.54], [5.774, 8.385, 12.368], [3.375, 7.465, 6.215], [9.518, 6.581, 5.636], [7.638, 1.701, 11.655], [7.717, 8.217, 6.311], [4.255, 5.77, 9.603], [3.365, 7.484, 7.84], [2.111, 4.739, 6.36], [1.601, 8.285, 11.599], [8.258, 4.146, 8.822], [6.875, 0.624, 7.371], [3.033, 4.495, 7.656], [9.944, 7.774, 7.925], [7.456, 0.55, 12.726], [0.271, 3.429, 11.843], [5.924, 9.937, 6.823], [8.842, 2.826, 8.07], [9.877, 9.595, 9.833], [4.935, 7.755, 5.76], [0.576, 4.932, 6.859], [10.242, 9.147, 5.73], [1.304, 7.904, 10.033], [8.413, 10.283, 9.836], [5.803, 2.661, 9.475], [5.98, 1.523, 8.364], [9.386, 7.097, 10.427], [4.446, 8.725, 11.596], [8.997, 4.353, 10.214], [8.417, 8.12, 12.739], [1.67, 0.915, 8.587], [10.326, 1.927, 6.1], [8.086, 10.448, 8.216], [2.085, 4.202, 10.155], [3.102, 7.888, 12.117], [6.794, 0.56, 18.816], [4.841, 1.622, 17.418], [1.464, 4.539, 24.205], [1.424, 10.198, 19.105], [8.47, 5.984, 22.675], [1.408, 1.014, 20.63], [8.235, 8.63, 19.701], [10.166, 7.597, 20.027], [7.206, 3.23, 18.188], [5.158, 8.674, 19.779], [6.713, 2.149, 22.199], [10.189, 2.42, 20.096], [1.458, 2.096, 24.143], [6.894, 9.332, 14.278], [3.213, 3.392, 23.782], [1.482, 6.26, 20.559], [6.714, 3.398, 23.786], [8.462, 3.487, 20.251], [4.968, 9.79, 24.202], [3.243, 2.389, 20.079], [10.211, 7.391, 22.184], [3.294, 7.679, 20.001], [6.637, 6.058, 18.561], [1.487, 8.72, 20.451], [8.679, 10.306, 18.612], [4.803, 10.442, 18.489], [6.718, 10.118, 22.389], [8.47, 9.796, 24.2], [6.813, 2.219, 20.03], [3.218, 4.862, 22.39], [3.179, 6.308, 18.473], [6.686, 7.37, 20.103], [10.214, 10.118, 22.378], [5.098, 3.49, 19.964], [3.212, 2.141, 22.194], [10.332, 6.282, 18.546], [4.968, 0.733, 22.68], [10.218, 8.645, 23.768], [1.465, 0.73, 22.667], [10.206, 2.145, 22.188], [3.043, 9.086, 18.421], [10.366, 3.755, 18.453], [8.512, 6.241, 20.498], [8.466, 2.103, 24.151], [4.968, 5.981, 22.678], [8.603, 0.954, 20.512], [3.219, 8.644, 23.772], [6.728, 7.397, 22.193], [3.221, 7.39, 22.189], [3.22, 10.114, 22.381], [4.962, 4.542, 24.21], [10.372, 8.998, 18.472], [5.514, 9.531, 16.787], [1.467, 7.348, 24.138], [4.863, 1.004, 20.478], [1.431, 4.952, 19.053], [8.549, 4.904, 18.511], [8.477, 7.353, 24.15], [6.717, 4.869, 22.396], [4.875, 6.222, 20.518], [8.465, 0.737, 22.673], [1.467, 5.976, 22.671], [4.795, 4.963, 18.617], [4.96, 2.099, 24.156], [2.875, 1.042, 18.63], [4.973, 7.349, 24.148], [8.467, 4.547, 24.207], [10.216, 4.863, 22.386], [1.453, 3.534, 20.475], [6.723, 8.646, 23.778], [10.213, 3.393, 23.778], [1.468, 9.79, 24.193], [9.402, 2.524, 15.667], [6.64, 1.812, 15.34], [3.024, 3.797, 18.526], [8.589, 5.161, 16.62], [5.111, 4.38, 16.689], [6.074, 2.767, 16.825], [9.942, 7.66, 15.926], [6.522, 6.755, 15.643], [6.769, 10.452, 15.758], [3.258, -2.151, 15.669], [5.354, 3.538, 13.721], [8.375, 10.217, 16.66], [2.564, 2.326, 16.177], [10.334, 1.056, 18.519]]}, "run_times": ["melt and quench of 2 cells with the learned potential PET-MAD, 64 runs (158 atoms): 3,193 to 6,081 s each on 4 vCPUs (AMD EPYC).", "r²SCAN relaxation, 125 runs (158 atoms): 126 to 1,366 s each on 16 vCPUs (AMD EPYC, Intel Xeon).", "HSE06 single point, 4 runs (158 atoms): 643 to 978 s each on 16 vCPUs (AMD EPYC, Intel Xeon)."]}